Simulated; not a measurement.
{"formula": "Sr7CaPt2O12", "space_group": "R32", "property": "surface energy and band edges", "of": {"face": "(1 0 -1 1)", "terminations": ["O, with 2 Sr at 0.22 Å beneath it as cut", "Sr, with O at 0.29 Å beneath it as cut"]}, "method": {"name": "r²SCAN on a slab, with HSE06 for the band edges that are marked so", "program": "dft", "known_error": "In our tests on ten faces, ionisation energies were on average 0.4 eV off in HSE06 and 0.8 in r²SCAN, and up to 1.1 and 1.7 too low (MgO), and seven faces' affinities 0.3 and 0.4 eV off on average, and up to 0.9 and 1.2; the surface energy is untested."}, "notes": ["The band edges are the crystal's own, and leave out the face's states in the gap, which either side may hold.", "The cut breaks 25.6 Sr–O (2.44 to 2.77 Å) and 2.1 Pt–O (2.06 Å) bonds per nm², for the two new faces together.", "The slab's two sides differ, so its energy and stress are their means, and any pair of numbers is in the order of the terminations.", "The slab is bare and stoichiometric. A learned potential (PET-OMat) chose its cut and starting positions, from which r²SCAN relaxed it, with its middle held. A reconstruction may have been missed.", "The values leave out spin–orbit coupling.", "The remaining notes are on the crystal's structure and ground state.", "In our tests on compounds of Rh, Ir, Pd, Pt or Au with oxygen or a halogen, the gap in r²SCAN was typically 30 to 50% narrower than HSE06's, which may itself be too wide."], "structure": {"cell": {"a": 9.743, "c": 11.711}, "sites": [["Sr", "3a", 0, 0, 0], ["Sr", "9d", 0.3672, 0, 0], ["Sr", "9e", 0.635, 0, 0.5], ["Ca", "3b", 0, 0, 0.5], ["Pt", "6c", 0, 0, 0.2536], ["O", "18f", 0.0256, 0.1838, 0.1513], ["O", "18f", 0.0254, 0.8441, 0.6425]], "relaxed_in": "r²SCAN", "starting_structure": "a guess, made by putting other elements into another crystal's structure, and relaxing or resizing it with learned potentials", "slab": {"atoms": 66, "thickness_A": 20.5, "surface_cell": {"a": 6.85, "b": 6.85, "gamma": 90.7}}}, "values": {"mean_surface_energy_J_per_m2": 1.23, "ionisation_energy_eV": [2.97, 3.9], "electron_affinity_eV": [0.23, 1.16], "ionisation_energy_hse06_eV": [3.71, 4.66], "electron_affinity_hse06_eV": [-0.33, 0.62], "filled_surface_states_above_valence_top_eV": 0.33, "empty_surface_states_below_conduction_bottom_eV": 1.44, "mean_tensile_surface_stress_averaged_over_directions_N_per_m": 0.7, "outer_atoms_move_out_from_slab_middle_A": [{"O": -0.05}, {"Sr": -0.29}]}, "ground_state": {"method": "r²SCAN", "program": "dft", "energy_above_hull_meV_per_atom": 2, "magnetic_order": "none"}, "run_times": {"this_property": ["The learned potential PET-OMat, first guess at the structure, which DFT may not use (22 atoms): 7 s on 4 vCPUs (AMD EPYC).", "The learned potential PET-OMat, screening and relaxations of candidate slabs, 3 runs (at most 128 atoms): from 66 s (1 face) to 4.1 min (12 faces) on 16 vCPUs (Intel Xeon), summing to 7.5 min.", "r²SCAN single point, 12 runs (cell with vacuum): from 22 s (66 atoms, 4 k-points) to 3.7 min (110 atoms, 9 k-points) on 16 vCPUs, summing to 15 min.", "r²SCAN single point, 5 runs (22 atoms): from 30 s (36 k-points) to 55 s (81 k-points) on 4 vCPUs (Intel Xeon), summing to 3.6 min.", "r²SCAN relaxation in a fixed cell, 6 runs (cell with vacuum): from 60 s (66 atoms, 16 k-points, 7 steps) to 4.1 min (110 atoms, 9 k-points, 6 steps) on 16 vCPUs, summing to 12 min.", "r²SCAN single point with band energies, 3 runs (cell with vacuum): from 72 s (110 atoms, 9 k-points, bands at 17 k-points) to 6.5 min (110 atoms, 9 k-points, bands at 14 k-points) on 16 vCPUs, summing to 8.9 min.", "r²SCAN single point with band energies, 2 runs (22 atoms, bands at 1 k-point): 18 s (3×3×3 k-mesh) and 19 s (32 k-points) on 4 vCPUs (Intel Xeon).", "HSE06 single point with band energies (22 atoms, 32 k-points, bands at 2 k-points): 50 s on 16 vCPUs (AMD EPYC).", "HSE06 single point, 3 runs (cell with vacuum): from 45 s (66 atoms, 4 k-points) to 2.6 min (44 atoms, 9 k-points) on 16 vCPUs, summing to 4.3 min.", "Together these used 13 vCPU-hours.", "These runs were for 3 cuts of its faces together."]}}